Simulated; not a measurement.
{"formula": "KB5O7(OH)2·H2O", "space_group": "P2_1/c", "property": "surface energy and band edges", "of": {"face": "(1 1 0)", "termination": "H, with BO at 0.09 Å beneath it as cut"}, "method": {"name": "r²SCAN+rVV10 on a slab, with HSE06 for the band edges that are marked so", "program": "dft", "known_error": "In our tests on ten faces, ionisation energies were on average 0.4 eV off in HSE06 and 0.8 in r²SCAN, and up to 1.1 and 1.7 too low (MgO), and seven faces' affinities 0.3 and 0.4 eV off on average, and up to 0.9 and 1.2; the surface energy is untested."}, "notes": ["The band edges are the crystal's own, and leave out the face's states in the gap.", "Layers, chains or molecules can stay where the learned potential left them, with forces under the limit, so the outer atoms' moves are unsure.", "The slab is bare and stoichiometric. A learned potential (PET-OMat) chose its cut and starting positions, from which r²SCAN+rVV10 relaxed it, with its middle held. A reconstruction may have been missed.", "The remaining notes are on the crystal's structure and ground state.", "The gap in r²SCAN+rVV10 is typically 20 to 30% too narrow, by our tests."], "caution": "Some of these results are doubtful; see the notes after them.", "values": {"surface_energy_J_per_m2": 0.43, "ionisation_energy_eV": 7.36, "electron_affinity_eV": 0.52, "ionisation_energy_hse06_eV": 8.23, "electron_affinity_hse06_eV": 0.07, "gap_at_face_eV": 6.05, "filled_surface_states_above_valence_top_eV": 0.59, "empty_surface_states_below_conduction_bottom_eV": 0.21, "tensile_surface_stress_averaged_over_directions_N_per_m": 0.1, "outer_atoms_move_out_from_slab_middle_A": {"H": 0.05}}, "structure": {"cell": {"a": 9.415, "b": 7.384, "c": 11.275, "beta": 97.55}, "sites": [["K", "4e", 0.1705, 0.068, 0.2331], ["H", "4e", 0.4057, 0.1784, 0.4848], ["H", "4e", 0.4071, 0.6925, 0.78], ["H", "4e", 0.4431, 0.6572, 0.6071], ["H", "4e", 0.4596, 0.0664, 0.7238], ["B", "4e", 0.068, 0.6917, 0.0656], ["B", "4e", 0.1329, 0.0921, 0.9281], ["B", "4e", 0.2041, 0.5497, 0.2451], ["B", "4e", 0.2485, 0.0242, 0.5372], ["B", "4e", 0.3297, 0.6133, 0.4501], ["O", "4e", 0.042, 0.1981, 0.986], ["O", "4e", 0.1062, 0.6854, 0.1851], ["O", "4e", 0.1202, 0.0775, 0.8081], ["O", "4e", 0.1387, 0.5909, 0.9884], ["O", "4e", 0.2358, -0.0021, 1.0023], ["O", "4e", 0.2776, 0.05, 0.6574], ["O", "4e", 0.3134, 0.6385, 0.33], ["O", "4e", 0.3189, 0.1098, 0.4557], ["O", "4e", 0.4377, 0.6975, 0.5208], ["O", "4e", 0.4432, 0.5895, 0.7371]], "relaxed_in": "r²SCAN+rVV10", "starting_structure": "a measured one from the Crystallography Open Database", "slab": {"atoms": 240, "thickness_A": 17.4, "surface_cell": {"a": 11.28, "b": 11.97, "gamma": 84.1}}}, "ground_state": {"method": "r²SCAN+rVV10", "program": "dft", "energy_above_hull_meV_per_atom": 0, "magnetic_order": "none"}, "notes_on_the_results": {"notes": ["Relaxing forms new H–O bonds of 0.96 Å in place of severed ones.", "It moves H atoms by up to 3.7 Å, so the values are of a face that has rearranged, and may no longer end as it was cut.", "The lowest of the face's empty states lies only 0.73 eV under the vacuum level, and so may reach well outside the face.", "The gap is wider than any in our tests, so the band edges may be off by more than in those.", "The cut breaks 10.4 K–O (2.81 to 3.15 Å), 1.5 B–O (1.38 Å) and 1.5 H–O (0.98 Å) bonds per nm², besides 1.5 H···O (1.78 Å) hydrogen bonds, for the two new faces together."]}, "run_times": {"this_property": ["The learned potential PET-OMat, first guess at the structure, which DFT may not use (80 atoms): 33 s on 4 vCPUs (AMD EPYC).", "The learned potential PET-OMat, screening and relaxations of candidate slabs, 5 runs: from 9 s (at most 128 atoms) to 18 min (at most 200 atoms, 7 faces) on 16 vCPUs, summing to 42 min.", "r²SCAN+rVV10 relaxation in a fixed cell, 6 runs (cell with vacuum): from 62 s (240 atoms, 6 k-points, 6 steps) to 2.6 min (240 atoms, 4 k-points, 6 steps) on 16 vCPUs, summing to 9.7 min.", "r²SCAN+rVV10 single point, 12 runs: from 9 s (80 atoms, 20 k-points) to 2.0 min (240 atoms, 4 k-points, cell with vacuum) on 16 vCPUs, summing to 8.4 min.", "r²SCAN+rVV10 single point with band energies, 5 runs: from 6 s (80 atoms, 8 k-points, bands at 1 k-point) to 1.7 min (240 atoms, 4 k-points, bands at 14 k-points, cell with vacuum) on 16 vCPUs (AMD EPYC), summing to 4.4 min.", "HSE06 single point (80 atoms, 8 k-points): 24 s on 32 vCPUs (AMD EPYC).", "HSE06 single point, 3 runs (4 k-points, cell with vacuum): from 88 s (80 atoms) to 4.9 min (160 atoms) on 16 vCPUs, summing to 10 min.", "Together these used 20 vCPU-hours.", "These runs were for 3 cuts of its faces together."]}}